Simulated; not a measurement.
{"formula": "C9H12LiNO3", "space_group": "P-1", "property": "band gap under pressure", "method": {"name": "r²SCAN+rVV10, from cells of slightly less and more volume with the shape and atoms relaxed, at 0 K", "program": "dft", "known_error": "In our tests of r²SCAN on nine mostly stiff crystals without moments, the gap's dE/d ln V was on average 1.0 eV from the measured one and its dE/dP 7 meV per GPa, though a soft crystal's error per GPa can be many times that."}, "notes": ["Its molecules, chains or layers are only weakly bound to one another, so the modulus, and any slope per GPa, is rough.", "The remaining notes are on the crystal's structure and ground state.", "The gap in r²SCAN+rVV10 is typically 20 to 30% too narrow, by our tests."], "caution": "Some of these results are doubtful; see the notes after them.", "structure": {"cell": {"a": 5.518, "b": 7.151, "c": 12.088, "alpha": 79.14, "beta": 85.66, "gamma": 71.9}, "sites": [["Li", "2i", 0.165, 0.0308, 0.073], ["C", "2i", 0.017, 0.7472, 0.4283], ["C", "2i", 0.0268, 0.7861, 0.313], ["C", "2i", 0.0078, 0.695, 0.7513], ["C", "2i", 0.2257, 0.5936, 0.9161], ["C", "2i", 0.2437, 0.2219, 0.538], ["C", "2i", 0.2915, 0.1122, 0.8402], ["C", "2i", 0.2872, 0.6655, 0.7142], ["C", "2i", 0.3842, 0.1665, 0.6338], ["C", "2i", 0.4315, 0.6089, 0.8263], ["O", "2i", -0.0075, 0.7256, 0.866], ["O", "2i", 0.118, 0.0938, 0.9114], ["O", "2i", 0.4828, 0.9065, 0.1413], ["N", "2i", 0.219, 0.1618, 0.7253], ["H", "2i", 0.1263, 0.1747, 0.2969], ["H", "2i", 0.0482, 0.4381, 0.2517], ["H", "2i", 0.211, 0.4415, 0.9373], ["H", "2i", 0.1788, 0.6993, 0.4829], ["H", "2i", 0.1849, 0.7797, 0.2544], ["H", "2i", 0.248, 0.6435, 0.9935], ["H", "2i", 0.3195, 0.2385, 0.4531], ["H", "2i", 0.3525, 0.5478, 0.6632], ["H", "2i", 0.3106, 0.8029, 0.6643], ["H", "2i", 0.414, 0.8742, 0.3541], ["H", "2i", 0.4853, 0.2761, 0.1628], ["H", "2i", 0.4152, 0.5317, 0.1687]], "relaxed_in": "r²SCAN+rVV10", "starting_structure": "a measured one from the Crystallography Open Database"}, "values": {"gap_slope_with_pressure_meV_per_GPa": -64.5, "gap_slope_with_log_volume_eV": 0.73, "least_direct_gap_slope_with_log_volume_eV": 0.81, "hydrostatic_bulk_modulus_GPa": 11.4}, "ground_state": {"method": "r²SCAN+rVV10", "program": "dft", "energy_above_hull_meV_per_atom": 161, "band_gap_eV": 3.92, "magnetic_order": "none"}, "notes_on_the_results": {"notes": ["With 2% less and more volume (steps of 0.02 in ln V), and the shape and atoms relaxed, the pressure changes by +0.25 and −0.21 GPa, which is a bulk modulus of 11.4 GPa. Each 1% of volume changes a by 0.08%, b by 0.52% and c by 0.11%, and the angles too.", "The r²SCAN+rVV10 gap changes by −14 meV when squeezed and by +16 meV when stretched, so dE/d ln V is 0.73 eV and dE/dP is −64.5 meV per GPa.", "The least direct gap changes by −15 meV when squeezed and by +17 meV when stretched, so its dE/d ln V is 0.81 eV and its dE/dP is −71.1 meV per GPa.", "A slope of under 1 eV in the volume is within the method's error, so even its sign is unsure.", "The remaining notes are on the crystal's structure and ground state.", "Its volume ends 8% smaller and its cell's b ends 6% shorter than in the measured structure from which it began. The calculation leaves out thermal and zero-point expansion."]}, "run_times": {"this_property": ["r²SCAN+rVV10 relaxation in a fixed cell, 11 runs (52 atoms, 105 k-points): from 16 s (1 step) to 1.7 min (10 steps) on 16 vCPUs (AMD EPYC), summing to 12 min.", "r²SCAN+rVV10 single point with band energies, 3 runs (52 atoms, 24 k-points, bands at 45 k-points): 11 s each on 16 vCPUs (AMD EPYC), summing to 33 s.", "Together these used 3.4 vCPU-hours."]}}